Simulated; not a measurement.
{"formula": "LaYAs", "space_group": "I4/mmm", "property": "magnetic ground state among collinear orders", "method": {"name": "r²SCAN+rVV10", "program": "dft", "known_error": "On metals with no moment on V to Ni or in an f shell in our tests, it told rightly whether a magnet has a net moment or is an antiferromagnet in 4 of 7, gave moments to 7 of 18 that have no magnetic order, and made weak magnets' moments several times too large. Its competing phases and elements may have used any of our builds. Put on one zero, their energies agreed within 0.13 meV per atom in nine of ten, but about one magnetic run in fifty ended in another state."}, "notes": ["The moments are spins alone, and a site's is that within a sphere whose radius is about 0.4 of its atom's shortest bond."], "caution": "Some of these results are doubtful; see the notes after them.", "structure": {"cell": {"a": 4.267, "c": 16.905}, "sites": [["La", "4c", 0, 0.5, 0], ["Y", "4e", 0, 0, 0.182], ["As", "4e", 0, 0, 0.3544]], "relaxed_in": "r²SCAN+rVV10", "starting_structure": "a calculated one from the Alexandria database"}, "values": {"magnetic_order": "ferromagnetic", "kind_of_order_is_decided_in_this_method": false, "net_moment_μB_per_formula_unit": 0.48, "magnetisation_T": 0.073, "site_moments_μB": {"La": 0.09, "Y": 0.12}, "spin_polarisation_at_fermi_level_percent": -2, "list_of_orders": [{"order": "parallel spins", "energy_meV_per_magnetic_atom": 0}, {"order": "no moments", "energy_meV_per_magnetic_atom": 2.9}]}, "ground_state": {"method": "r²SCAN+rVV10", "program": "dft", "energy_above_hull_meV_per_atom": 92}, "notes_on_the_results": {"notes": ["By their coarse meshes of k-points, the list's energies can be several meV off.", "The polarisation is averaged over about 0.1 eV, and is negative since it favours the minority spin.", "The magnetic order is undecided, since a rougher run with opposed spins, which are slight within the atomic spheres, ended near or below parallel spins and wasn't followed up. The values are for the lowest of the other states. DFT often gives a metal weak moments that the real one lacks, so this one's may not be real.", "No state is clearly lower than this one, of those found from seven collinear starts. The list's distances and energies, per La or Y atom, are from rougher runs with fewer k-points, on the structure relaxed from parallel spins. With the full k-points, and relaxed only where that promised a gain, the best other state lies 5.1 meV per La or Y atom higher. One rougher run, whose opposed spins are slight within the atomic spheres, ended 2.9 meV per La or Y atom above parallel spins, and isn't counted among the other states. So parallel spins may lead by less or not at all."]}}